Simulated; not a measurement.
{"formula": "Al4B6O15", "space_group": "R3", "property": "point defect", "of": {"defect": "O vacancy", "site": ["O", "9b", 0.0702, 0.6844, 0.2594]}, "method": {"name": "DD-RSH-CAM supercell at one k-point, with the atoms held where r²SCAN left them after a search in PBEsol, and corrected for its size", "program": "VASP 6.6.1, with our DFT code for the band gap and the permittivities, and pydefect 0.10.1 for the correction", "known_error": "Seven anion vacancies' levels were 0.2 eV from measured ones on average."}, "notes": ["A charge more negative than −2 would be unusual for this defect, and isn't counted.", "Only the nearest neighbours are listed, so longer bonds may be left out.", "The remaining notes are on the crystal's structure and ground state.", "The gap in r²SCAN is typically 20 to 30% too narrow, by our tests."], "caution": "Some of these results are doubtful; see the notes after them.", "values": {"host_band_gap_eV": 10.43, "stable_charges": [2, 0, -2], "further_charges_may_be_stable": true, "transition_levels": [{"charges": "+2/0", "above_valence_band_eV": 5.34, "below_conduction_band_eV": 5.09}, {"charges": "0/-2", "above_valence_band_eV": 9.21, "below_conduction_band_eV": 1.23}]}, "structure": {"cell": {"a": 11.44, "c": 6.48}, "sites": [["Al", "3a", 0, 0, 0], ["Al", "9b", 0.0243, 0.7675, 0.0578], ["B", "9b", 0.185, 0.0422, 0.3136], ["B", "9b", 0.1968, 0.1356, 0.6579], ["O", "9b", 0.0578, 0.155, 0.1805], ["O", "9b", 0.0702, 0.6844, 0.2594], ["O", "9b", 0.1549, 0.1176, 0.8594], ["O", "9b", 0.1622, 0.0274, 0.5254], ["O", "9b", 0.1748, 0.7979, 0.8999]], "relaxed_in": "r²SCAN", "starting_structure": "a calculated one from the Materials Project"}, "ground_state": {"method": "r²SCAN", "program": "our DFT code", "energy_above_hull_meV_per_atom": 0, "magnetic_order": "none"}, "notes_on_the_results": {"notes": ["Charges from +2 to −4 were calculated, in a supercell of 100 atoms whose images lie 10.9 Å apart. There, at one mean-value k-point, away from Γ, VASP relaxed 17 defect structures with PBEsol, and then, with r²SCAN, the best at each charge that the defect held. A relaxation stops, often at its first step in the second functional, once it is predicted to gain under 4 meV more in the first or 8 meV in the second, and that gain is counted. One that runs out of steps may have up to 50 meV left. The size correction (after Kumagai and Oba) uses a static permittivity of 5.2 to 6.0 by axis. Of three sites it is on the one that is lowest at a charge of +2, by 0.31 and 1.08 eV in PBEsol. Its other charges were started only there, and on another site its levels may differ. Of the five sites that O has, only three were calculated.", "VASP then ran DD-RSH-CAM on seven of the defect's structures and on the perfect cell, with the atoms held. Those are the states that were stable in r²SCAN or might become so, and the hybrid hasn't tested any other charge. The valence-band top is the perfect cell's highest level, moved by r²SCAN's step from its k-point to the true top, and the gap of 10.4 eV is DD-RSH-CAM's by our DFT code. DD-RSH-CAM's share of exact exchange falls from 100% at short range to 39% at long range, which is the inverse of the crystal's electronic permittivity, and is half way between at 0.3 Å.", "The study in r²SCAN has these doubts. At a charge of −4, but for the move of the conduction-band bottom to HSE06's, electrons are bound hardly more deeply than in the perfect crystal, if at all, and may lie on the host. So that charge isn't counted. Whether a charge more negative than −2 is stable isn't known, since that turns on an energy that this method can't give. The hybrid ran only on its structures, so a level beside a charge of −4 isn't settled here either.", "As the Fermi level rises through the gap, the defect's charge seems to go from +2 to 0, then −2, then −3, then −4. (+2/0) lies 5.34 eV above the valence-band top and 5.09 eV below the conduction-band bottom. It takes more than one electron at once, but there the charge +1 lies 0.05 eV higher, so near that a negative U isn't shown. (0/−2) lies 9.21 eV above the valence-band top and 1.23 eV below the conduction-band bottom. It takes more than one electron at once, but there the charge −1 lies 0.05 eV higher, so near that a negative U isn't shown. (−2/−3) isn't settled, and came out 9.92 eV above the valence-band top and 0.52 eV below the conduction-band bottom. (−3/−4) isn't settled, and came out 10.00 eV above the valence-band top and 0.44 eV below the conduction-band bottom.", "Counting from the valence-band top, the study from r²SCAN's energies, in HSE06's gap of 7.8 eV, has (+2/+1) at 3.33 eV; (+1/0) at 3.41 eV; (0/−2) at 6.98 eV; (−2/−4) at 7.72 eV. That puts (+2/+1) 4.44 eV, (+1/0) 4.35 eV, (0/−2) 0.78 eV and (−2/−4) 0.05 eV below HSE06's conduction-band bottom. Not all of that study's levels are settled.", "At a charge of +2, one B atom nearby moves 1.0 Å away from the site, and then has 3 O at 1.33 to 1.55 Å. At a charge of 0, its nearest B (at first 1.35 Å away) moves about 0.2 Å inwards. At a charge of −2, one B atom nearby moves 1.0 Å, and then has 2 O at 1.49 to 1.56 Å, while one other B atom moves 0.7 Å towards the site. At a charge of −3, with one unpaired electron and 67% of the atoms' spin on one B, its nearest B (at first 1.35 Å away) moves about 0.25 Å inwards. At a charge of −4, its nearest B (at first 1.35 Å away) moves about 0.25 Å inwards.", "At a charge of −3, DD-RSH-CAM leaves a force of 0.8 eV/Å, net of any in the perfect cell, on an atom, so that state might gain up to some tenths of an eV by relaxing.", "At a charge of −3 or −4 the defect has more electrons than its kind usually holds. The extra electrons may be trapped on the host's atoms beside it, and no run shows whether they would be lower if trapped far away.", "In the study in r²SCAN, the last electron at a charge of −2 is bound hardly more deeply, if at all, than one that traps itself in the perfect crystal, which gains 1.02 eV with its self-interaction avoided. So it may belong or pass to the host, and that charge may not be stable. In our tests on nine oxides of Zn, Cd or main-group metals, DD-RSH-CAM's gap was always wider than the measured one, by 0.7 eV on average. So this gap may be too wide, and levels may lie nearer one edge or both than is given."]}, "run_times": {"this_property": ["Our DFT code, r²SCAN DFPT permittivity and Born charges with their ground state (25 atoms, 54 k-points, further k-points of its own for the field's response): 9 s on 16 vCPUs (AMD EPYC).", "Our DFT code, RPA@r²SCAN dielectric matrix at one q-point with its ground state (25 atoms, 2 k-points, 1,021 empty bands, 150 eV screening cutoff): 19 s on 16 vCPUs (AMD EPYC).", "Our DFT code, DD-RSH-CAM single point (25 atoms, 3×3×3 k-mesh): 38 s on 16 vCPUs (AMD EPYC).", "Our DFT code, r²SCAN single point (25 atoms, 54 k-points): 15 s on 4 vCPUs (AMD EPYC).", "Our DFT code, HSE06 single point (25 atoms, 3×3×3 k-mesh): 25 s on 16 vCPUs (AMD EPYC).", "Our DFT code, r²SCAN single point with band energies (25 atoms, 80 k-points, bands at 4 k-points): 16 s on 4 vCPUs (AMD EPYC).", "Our DFT code, r²SCAN DFPT Γ-point phonons, permittivity and Born charges with their ground state (25 atoms, 54 k-points, further k-points of its own for the field's response): 46 s on 16 vCPUs (AMD EPYC).", "pydefect, finite-size charge corrections, 26 runs: 2 to 3 s each on 4 vCPUs, summing to 69 s.", "Its runs, timed or not, include those on the perfect crystal, and the semilocal search for the defect's structures."]}}